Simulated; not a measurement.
{"formula": "FeAu3O6", "space_group": "C2/m", "property": "Mössbauer parameters", "of": {"nucleus": "197Au"}, "method": {"name": "r²SCAN", "program": "dft", "known_error": "Those of linear gold(I) were 11 to 38% too small, and those of square-planar gold(III) up to 1.9 mm/s off, most of all where the measured one is near zero. These runs use the DFT code's usual PAW data, as the ground state did."}, "notes": ["Those differ slightly, which adds to the error of any difference between the runs, and can by itself fail a check.", "The hyperfine field rests on the calculated magnetic order, leaves out its orbital and dipolar parts, which can be as large, and isn't given as a value. It has hardly been tested at this nucleus, and may be several times off.", "Spin–orbit coupling is left out, which can move the gradients at and beside Au. In our tests it moved some heavy elements' by next to nothing, and Bi's in Bi₂Se₃ by over half.", "The gradients are those of the magnetic state, whose order, uneven filling of the orbitals or slight distortion can give a site a gradient or an asymmetry that the structure's symmetry forbids.", "The remaining notes are on the crystal's structure and ground state.", "In our tests on oxides, the gap in r²SCAN with a U missed measured ones by 0.5 eV on average, and was about as often too wide as too narrow.", "r²SCAN+U can choose the wrong magnetic order, or give one to a crystal that really has none."], "values": {"sites": {"Au1": {"isomer_shift_mm_per_s": null, "quadrupole_splitting_mm_per_s": 1.12, "Vzz_1e21_V_per_m2": 9.77, "asymmetry": 0.72, "Vzz_axis": "at 54° to its shortest bond (to O)", "contact_hyperfine_field_T": null}, "Au2": {"isomer_shift_mm_per_s": null, "quadrupole_splitting_mm_per_s": 1.87, "Vzz_1e21_V_per_m2": 17.5, "asymmetry": 0.15, "Vzz_axis": "at 90° to its shortest bond (to O)", "contact_hyperfine_field_T": null}}}, "structure": {"cell": {"a": 9.36, "b": 6.309, "c": 4.382, "beta": 90.78}, "sites": [["Fe", "2a", 0, 0, 0], ["Au", "2b", 0, 0.5, 0], ["Au", "4f", 0.25, 0.25, 0.5], ["O", "4i", 0.1721, 0, 0.7172], ["O", "8j", 0.0837, 0.2486, 0.217]], "relaxed_in": "r²SCAN+U (U = 2.5 eV on Fe)", "starting_structure": "a guess, made by putting other elements into another crystal's structure, and relaxing or resizing it with learned potentials"}, "ground_state": {"method": "r²SCAN+U", "program": "dft", "energy_above_hull_meV_per_atom": 0, "magnetic_order": "antiferromagnetic"}, "notes_on_the_results": {"notes": ["The parameters are for atoms at rest. Velocities are for the γ ray of 77.3 keV. They are calculated without the U, on the structure and in the magnetic order that r²SCAN+U gave. The splitting has the sign of eQVzz, for the ground level's tabulated quadrupole moment Q of +547 mb (Stone, IAEA, INDC(NDS)-0833, 2021). A site's number counts its element's sites in the structure's order.", "At Au1 the isomer shift comes out as +0.81 mm/s.", "At Au1 the calculation gives a contact hyperfine field of size 18.7 T.", "At Au2 the isomer shift comes out as +1.38 mm/s.", "At Au2 the calculation gives a contact hyperfine field of zero.", "By Löwdin's projections in the DFT code, Au1's d orbitals hold 9.00 electrons, and dxy + dx²−y² − (dxz + dyz)/2 − dz² is +0.24, with z along the axis of Vzz; Au2's d orbitals hold 8.97 electrons, and dxy + dx²−y² − (dxz + dyz)/2 − dz² is −0.65, with z along the axis of Vzz. These counts move charge from anions to cations, so they compare only between sites with like neighbours, and to about 0.03 electron. A positive imbalance makes Vzz more positive, but uneven p orbitals, which aren't counted, often outweigh it.", "The isomer shift is against a source in Pt, from the density at the nucleus by a straight line that is fitted to the measured shifts of 12 sites. It misses those by nearly a fifth of their range, so the shift isn't given as a value."]}, "run_times": {"this_property": ["r²SCAN single point with electric field gradients (20 atoms, 144 k-points, spin-polarised): 77 s on 4 vCPUs (Intel Xeon).", "r²SCAN single point (20 atoms, 48 k-points, spin-polarised): 23 s on 4 vCPUs (AMD EPYC).", "r²SCAN single point (20 atoms, 144 k-points, spin-polarised): 16 s on 16 vCPUs (AMD EPYC).", "r²SCAN single point (20 atoms, 144 k-points, spin-polarised): 36 s on 16 vCPUs (AMD EPYC).", "Together these used 21 vCPU-minutes."]}}